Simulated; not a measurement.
{"formula": "NaP15", "space_group": "P-1", "property": "point defect", "of": {"defect": "Si on P's site", "site": ["P", "2i", 0.3382, 0.6885, 0.9326]}, "method": {"name": "r²SCAN+rVV10 supercell at one k-point, searched from several starting structures in PBEsol, corrected for its size, and set against HSE06's band edges", "program": "VASP 6.6.1, with our DFT code for the band edges and the permittivity, and pydefect 0.10.1 for the correction", "known_error": "Twenty-four acceptors' levels were 0.26 eV from measured ones on average, and mostly too deep; formation energies were 0.5 eV off for Schottky and Frenkel pairs, nearly all in halides, and a like calculation of neutral oxygen vacancies was 0.8 eV off."}, "notes": ["Only the nearest neighbours are listed, so longer bonds may be left out.", "The remaining notes are on the crystal's structure and ground state.", "The gap in r²SCAN+rVV10 is typically 20 to 30% too narrow, by our tests."], "caution": "Some of these results are doubtful; see the notes after them.", "structure": {"cell": {"a": 6.965, "b": 9.101, "c": 11.546, "alpha": 92.58, "beta": 100.03, "gamma": 106.96}, "sites": [["Na", "2i", 0.2109, 0.2113, 0.4985], ["P", "2i", 0.0122, 0.3392, 0.9037], ["P", "2i", 0.0221, 0.4446, 0.3361], ["P", "2i", 0.0193, 0.9013, 0.1614], ["P", "2i", 0.1073, 0.9133, 0.3515], ["P", "2i", 0.1054, 0.758, 0.7959], ["P", "2i", 0.2147, 0.5945, 0.2312], ["P", "2i", 0.2582, 0.4796, 0.6703], ["P", "2i", 0.2859, 0.8635, 0.6662], ["P", "2i", 0.3074, 0.9883, 0.0942], ["P", "2i", 0.3119, 0.4533, 0.8631], ["P", "2i", 0.3382, 0.6885, 0.9326], ["P", "2i", 0.3487, 0.8082, 0.3556], ["P", "2i", 0.3765, 0.2377, 0.1354], ["P", "2i", 0.4656, 0.0804, 0.7726], ["P", "2i", 0.4937, 0.7152, 0.6716]], "relaxed_in": "r²SCAN+rVV10", "starting_structure": "a calculated one from the Materials Project"}, "values": {"host_band_gap_eV": 2.04, "stable_charges": [0, -1], "further_charges_may_be_stable": true, "transition_levels": [{"charges": "0/-1", "above_valence_band_eV": 0.93, "below_conduction_band_eV": 1.11}], "formation_energy_with_fermi_level_at_valence_band_top_eV": {"0": 1.37, "-1": 2.3}, "formation_energy_with_fermi_level_in_mid_gap_eV": 1.28, "growth_for_these_energies": {"favours_the_defect": "most", "chemical_potentials_from_elements_at_0_K_eV": {"Si": -0.48, "P": -0.02}, "in_equilibrium_with": ["solid NaP₇ from the Materials Project", "solid SiP₂ from the Materials Project"]}, "unpaired_electrons": {"0": 1, "-1": 0}, "capture_of_a_carrier": {"charge_before": 0, "captures": "electron", "zero_phonon_line_eV": 1.11, "relaxation_energy_eV": 0.26, "mean_phonon_energy_meV": 26, "huang_rhys_factor": 10.2, "classical_barrier_to_nonradiative_capture_eV": 0.69, "emission_peak_if_radiative_eV": 0.85, "emission_width_at_300_K_eV": 0.29}}, "ground_state": {"method": "r²SCAN+rVV10", "program": "our DFT code", "energy_above_hull_meV_per_atom": 0, "magnetic_order": "none"}, "notes_on_the_results": {"notes": ["Charges from +1 to −1 were calculated, in a supercell of 64 atoms whose images lie 9.7 Å apart. There, at one mean-value k-point, away from Γ, VASP relaxed eleven defect structures with PBEsol, and then, with r²SCAN+rVV10, the best at each charge that the defect held. A relaxation stops, often at its first step in the second functional, once it is predicted to gain under 4 meV more in the first or 8 meV in the second, and that gain is counted. One that runs out of steps may have up to 50 meV left. The size correction (after Kumagai and Oba) uses a static permittivity of 7.7 to 11.4 by axis. Of three sites it is on the one that is lowest at a charge of −1, by 0.17 and 0.35 eV in PBEsol. Its other charges were started only there, and on another site its levels may differ. Of the 15 sites that P has, only three were calculated.", "Aligned by the mean electrostatic potential, HSE06's valence-band top lies 0.26 eV below r²SCAN+rVV10's, and its conduction-band bottom 0.24 eV above r²SCAN+rVV10's, whose gap is 1.54 eV with the supercell's settings. Unless it is said below, a deep level stays put while those edges move, so its depth changes by that edge's shift.", "It isn't clear whether one of its orbitals shifts with a band edge from r²SCAN to HSE06, which leaves its donor level (between 1.53 and 2.04 eV below the conduction-band bottom) unsettled.", "At a charge of −1, it has 3 P at 2.30 to 2.37 Å, where P had 3 P at 2.20 to 2.31 Å, and lies 0.4 Å off the site. At a charge of 0, with one unpaired electron, it has 5 P at 2.30 to 2.79 Å, where P had 3 P at 2.20 to 2.31 Å, and lies 0.4 Å off the site. At a charge of +1, it has 5 P at 2.31 to 2.74 Å, where P had 3 P at 2.20 to 2.31 Å, and lies 0.5 Å off the site.", "At a charge of 0 the defect can capture an electron from the conduction-band bottom, which frees 1.11 eV. The atoms then move, by 3.8 amu^½ Å in mass-weighted distance, and give 0.26 eV to phonons, so the emission peaks at 0.85 eV. Of that relaxation, 0.03 eV is the correction for the cell's size, mostly for the ions' polarisation beyond it. The motion and its forces are only those within the cell. By the forces that set off that motion, the phonons' mean energy is 26 meV, and so the Huang–Rhys factor is 10. That makes the band 0.19 eV wide at half its height in the cold, and 0.29 eV at 300 K. The two states' parabolas cross 0.69 eV up, which is the classical barrier to capture without light. Any error in HSE06's gap passes into these energies. Stiff modes rule the phonons' mean energy, so the Huang–Rhys factor is a lower bound. In our tests in GaN, this method's emission peaks were 0.15 to 0.9 eV too low.", "The energy at a charge of +1 turns on whether one of its orbitals shifts with a band edge from r²SCAN to HSE06, so neither that nor its levels are settled. Whether a charge more positive than 0 is stable isn't known, since that turns on an energy that this method can't give.", "These numbers aren't settled, and are only for information. With the Fermi level at the valence-band top, the formation energy came out at 0.85 eV at a charge of +1. Counted from the valence-band top, the runs put the level (+1/0) at 0.52 eV."]}, "run_times": {"this_property": ["Our DFT code, r²SCAN single point, 2 runs (32 atoms): 8 s (18 k-points) and 24 s (72 k-points) on 16 vCPUs (AMD EPYC).", "Our DFT code, r²SCAN single point with band energies, 3 runs (32 atoms, 18 k-points): from 15 s (bands at 30 k-points) to 31 s (bands at 96 k-points) on 16 vCPUs (AMD EPYC), summing to 71 s.", "Our DFT code, HSE06 single point with band energies (32 atoms, 18 k-points, bands at 5 k-points): 4.5 min on 32 vCPUs (Intel Xeon).", "Our DFT code, r²SCAN single point with band energies (32 atoms, 30 k-points, bands at 4 k-points): 16 s on 16 vCPUs (Intel Xeon).", "Our DFT code, r²SCAN DFPT Γ-point phonons, permittivity and Born charges with their ground state (32 atoms, 24 k-points, further k-points of its own for the field's response): 4.3 min on 16 vCPUs (Intel Xeon).", "pydefect, finite-size charge corrections, 12 runs: 2 to 3 s each on 4 vCPUs (AMD EPYC), summing to 27 s.", "Its runs, timed or not, include those on the perfect crystal, and any on an element, but not those behind its hull of competing phases."]}}